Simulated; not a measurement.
{"formula": "BaCuAlP2", "space_group": "Cmme", "property": "electric field gradients and quadrupole couplings", "method": {"name": "r²SCAN", "program": "dft", "known_error": "In our tests on 74 crystals, 83 quadrupole couplings of various elements lay typically 10% from the measured ones, and within 25% four times in five, though small ones can be far off."}, "notes": ["The gradients are for atoms at rest. Vzz is the tensor's principal value of largest size. A coupling is the size of eQVzz/h, for the isotope's tabulated quadrupole moment Q (Stone, IAEA, INDC(NDS)-0833, 2021)."], "caution": "The crystal's structure or ground state is in some doubt; see the notes after the results.", "structure": {"cell": {"a": 5.876, "b": 12.978, "c": 5.875}, "sites": [["Ba", "4g", 0, 0.25, 0.2488], ["Cu", "4c", 0, 0, 0], ["Al", "4b", 0.25, 0, 0.5], ["P", "8m", 0, 0.1091, 0.7159]], "relaxed_in": "r²SCAN", "starting_structure": "a calculated one from the Alexandria database"}, "values": {"sites": {"Ba": {"Vzz_1e21_V_per_m2": -1.81, "asymmetry": 0.46, "isotope": "137Ba", "quadrupole_coupling_size_MHz": 10.3, "highest_NQR_line_MHz": 5.33}, "Cu": {"Vzz_1e21_V_per_m2": -11.2, "asymmetry": 0.49, "Vzz_axis": "towards a neighbouring P", "isotope": "63Cu", "quadrupole_coupling_size_MHz": 59.6, "highest_NQR_line_MHz": 31.0}, "Al": {"Vzz_1e21_V_per_m2": 0.99, "asymmetry": 0.32, "isotope": "27Al", "quadrupole_coupling_size_MHz": 3.51, "highest_NQR_line_MHz": 1.03}, "P": {"Vzz_1e21_V_per_m2": -1.67, "asymmetry": 0.56}}}, "ground_state": {"method": "r²SCAN", "program": "dft", "energy_above_hull_meV_per_atom": 99, "magnetic_order": "none"}, "notes_on_the_results": {"notes": ["By Löwdin's projections, Cu's d orbitals hold 9.78 electrons, and dxy + dx²−y² − (dxz + dyz)/2 − dz² is +0.12, with z along the axis of Vzz. These counts move charge from anions to cations, so they compare only between sites with like neighbours, and to about 0.03 electron. A positive imbalance makes Vzz more positive, but uneven p orbitals, which aren't counted, often outweigh it.", "The remaining notes are on the crystal's structure and ground state.", "The crystal lies 99 meV per atom above another structure of this formula, one from our own calculations in space group P2.", "In r²SCAN, a gap as narrow as this crystal's is often half the real one, or less."]}, "run_times": {"this_property": ["r²SCAN single point with electric field gradients (10 atoms, 200 k-points): 17 s on 4 vCPUs (AMD EPYC).", "r²SCAN single point (10 atoms, 200 k-points): 15 s on 4 vCPUs (AMD EPYC).", "Together these used 2.1 vCPU-minutes."]}}